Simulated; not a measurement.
{"formula": "V2Fe3Pt3", "space_group": "Pmmm", "property": "relaxed structure and formation energy", "method": {"name": "r²SCAN", "program": "dft", "known_error": "On magnetic metals in our tests, it missed measured formation enthalpies by 0.08 eV per atom and volumes by 2% on average. Its competing phases and elements may have used any of our builds. Put on one zero, their energies agreed within 0.13 meV per atom in nine of ten, but about one magnetic run in fifty ended in another state."}, "notes": ["A learned potential took the relaxation's first steps, and DFT finished it. No distortion of lower symmetry was looked for, except any that an order of spins or orbitals brings, so the crystal may be unstable against one.", "The values with spin–orbit coupling rest on a further run, with no atom moved and the spins started along c. All the others leave it out.", "The hull is built from a list of measured and predicted phases of these elements, in the same method. Most of those were relaxed by a learned potential and then loosely by DFT, which in a few left the potential's cell as it was.", "In our tests the cohesive energies of 22 transition metals missed by 0.4 eV per atom on average, and a compound carries its elements' errors in proportion.", "The states at the Fermi level are averaged over about 0.1 eV.", "A label such as Fe1 counts that element's sites, in the structure's order.", "The formation energy is relative to bcc V, ferromagnetic bcc Fe and fcc Pt.", "Our list of phases has no other structure of this formula, so none was compared.", "r²SCAN puts the magnetic metals Cr, Fe and Co too low in energy beside many of their compounds, so one that has been made can seem unstable, most of all where that element is among its competing phases. In our tests, the formation energies of CoSb, Co₂P, Zr₂Co, HfCo₂, FeGe, FeSi and Cr₃Si lay about 0.1 to 0.2 eV per atom above measured ones, but those of Pt's alloys with Cr or Fe (CrPt₃, FePt, FePt₃ and Fe₃Pt) lay about as far below.", "r²SCAN can give a metal moments that are too large, or that the real one lacks, and can choose the wrong order."], "values": {"formation_energy_eV_per_atom": -0.422, "energy_above_hull_meV_per_atom": 31, "cohesive_energy_eV_per_atom": 5.47, "band_gap_eV": 0.0, "states_at_fermi_level_per_eV_per_atom": 0.52, "unenhanced_sommerfeld_coefficient_mJ_per_K2_per_mol_of_atoms": 1.22, "density_g_per_cm3": 13.01, "volume_Å3_per_atom": 13.64, "magnetic_order": "ferrimagnetic", "kind_of_order_is_decided_in_this_method": true, "net_moment_μB_per_formula_unit": 3.77, "formation_energy_with_spin_orbit_eV_per_atom": -0.415, "band_gap_with_spin_orbit_eV": 0.0, "states_at_fermi_level_with_spin_orbit_per_eV_per_atom": 0.53, "dimensions_of_bonding": 3, "is_polar": false, "nearest_neighbours_Å": {"Fe–Pt": 2.63, "V–Fe": 2.63}, "neighbours": {"V": "6 Fe (2 at 2.63, 2 at 2.64 and 2 at 2.73 Å) and 6 Pt (4 at 2.69 and 2 at 2.72 Å) [cuboctahedron]", "Fe1": "4 V at 2.63 Å, 4 Pt at 2.65 Å and 4 Fe at 2.69 Å [cuboctahedron]", "Fe2": "4 Pt at 2.63 Å, 4 V at 2.64 Å and 4 Fe at 2.69 Å [cuboctahedron]", "Fe3": "8 Pt (4 at 2.69 and 4 at 2.71 Å) and 4 V at 2.73 Å [cuboctahedron]", "Pt1": "4 Fe at 2.69 Å, 4 V at 2.72 Å and 4 Pt at 2.73 Å [cuboctahedron]", "Pt2": "6 Fe (2 at 2.63, 2 at 2.65 and 2 at 2.71 Å), 4 V at 2.69 Å and 2 Pt at 2.73 Å [cuboctahedron]"}, "shortest_distances_of_other_pairs_Å": {"V–V": 3.65}, "lowest_mixture_of_other_formulas": [{"formula": "VFePt2", "space_group": "Pmmn", "share_of_atoms": 0.357, "formation_energy_eV_per_atom": -0.55, "structure_is_by_analogy": true}, {"formula": "Fe8Pt", "space_group": "R-3", "share_of_atoms": 0.321, "formation_energy_eV_per_atom": -0.118, "structure_is_from": "our own calculations"}, {"formula": "VPt", "space_group": "Pmma", "share_of_atoms": 0.321, "formation_energy_eV_per_atom": -0.678, "structure_is_from": "the Materials Project"}], "energy_above_that_mixture_meV_per_atom": 31}, "structure": {"cell": {"a": 3.778, "b": 3.819, "c": 7.563}, "sites": [["V", "2q", 0, 0, 0.2413], ["Fe", "1b", 0.5, 0, 0], ["Fe", "1e", 0, 0.5, 0], ["Fe", "1g", 0, 0.5, 0.5], ["Pt", "1d", 0.5, 0, 0.5], ["Pt", "2t", 0.5, 0.5, 0.2427]], "relaxed_in": "r²SCAN", "before_relaxation": {"source": "a calculated one from the Alexandria database", "space_group": "Pmmm", "cell": {"a": 3.767, "b": 3.816, "c": 7.513}, "sites": [["V", "2q", 0, 0, 0.2319], ["Fe", "1b", 0.5, 0, 0], ["Fe", "1e", 0, 0.5, 0], ["Fe", "1g", 0, 0.5, 0.5], ["Pt", "1d", 0.5, 0, 0.5], ["Pt", "2t", 0.5, 0.5, 0.2424]]}}, "notes_on_the_results": {"notes": ["The relaxed crystal is itself among the listed phases, one from Alexandria."]}, "run_times": {"relaxation_and_ground_state": ["The learned potential PET-OMat, first guess at the structure, which DFT may not use (8 atoms): 15 s on 4 vCPUs (AMD EPYC).", "r²SCAN single point (8 atoms, 100 k-points, spin-polarised): 31 s on 4 vCPUs (Intel Xeon 6975P-C).", "r²SCAN relaxation (8 atoms, 392 k-points, spin-polarised, 7 steps): 18 s on 16 vCPUs (AMD EPYC).", "r²SCAN single point, 16 runs (8 atoms, light settings): from 8 s (294 k-points) to 32 s (294 k-points, spin-polarised) on 4 vCPUs (AMD EPYC), summing to 5.3 min.", "r²SCAN single point, 16 runs (16 atoms, spin-polarised): from 18 s to 48 s (both of those: 160 k-points, light settings) on 16 vCPUs (AMD EPYC), summing to 7.7 min.", "r²SCAN single point (8 atoms, 800 k-points, spin-polarised): 17 s on 16 vCPUs (AMD EPYC).", "r²SCAN relaxation (16 atoms, 192 k-points, spin-polarised, 9 steps): 60 s on 16 vCPUs (AMD EPYC).", "r²SCAN single point with band energies (8 atoms, 800 k-points, bands at 304 k-points, spin-polarised): 79 s on 4 vCPUs (Intel Xeon 6975P-C).", "r²SCAN single point with density of states (8 atoms, 160 k-points, 1,280-point k-mesh for the density of states, spin-polarised): 3 s on one H100 GPU.", "r²SCAN+SOC single point with density of states (8 atoms, 160 k-points, 1,280-point k-mesh for the density of states): 14 s on one H100 GPU.", "Together these used 3.0 vCPU-hours and 17 s of an H100."]}}